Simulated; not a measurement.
{"title": "The resistivity that dilute Cl adds to OsAl", "method": "Plane-wave PAW DFT in our DFT code, at 570 eV with a Fermi–Dirac smearing of 0.1 eV. In a small cell of 64 sites, r²SCAN relaxed each defect from one or more shaken starts with no symmetry, and the lowest end was searched for lower electronic and magnetic states in each functional but LAK, which is run without spin, and only where r²SCAN finds no moment. A moment that gains under 0.01 eV is dropped. That form, and up to two within 0.2 eV of it, were then relaxed with their symmetry held in a large cell of 216 sites at the crystal's own lattice, which chose between them. The resistivity is that of a lone defect in the infinite metal, to all orders in the large cell's self-consistent potential (on 3×3×3 k-points), and is averaged over its equivalent sites and orientations. One at.% is one defect for each 100 of the crystal's atoms. At the Al site and the Os site, a separate search in that small cell began with the guest in holes beside the empty site, or in the place of an unlike neighbour that had moved onto it. A few of its lowest new ends were further starts, and were ranked in the large cell too. One is taken if it's lower by about 0.02 eV or more. At the Al site, a lower form of another sort, with the guest well off that site or a host atom off its own, is given separately, as a pair. Its gain is from the final runs, while the energies of the next lowest ends are the relaxations', so the two can differ. PBEsol, RPBE and LAK take the same structure, scaled to their own volume of the crystal. It's the cold, dilute limit, with no phonons, clusters or Kondo effect, and with no spin–orbit coupling unless that is named.", "our tests": "In our r²SCAN tests on about ten symmetric defects in six good metals, a denser mesh or a smearing of 0.04 eV changed the resistivity by at most 2%, and a cell of half the size by at most 4% (or 5% for one very weak scatterer). On 28 impurities' places, about twice as many fresh starts of the same kinds found nothing lower by more than about 0.01 eV, but other kinds of start often did. The functionals' spread is no bound on the error. Every guest between the sites also had a separate search, which began with it in a host atom's place. That found a lower form for about one in twelve, all in compounds, and their records give that form or tell of it. About half of all the guests between the sites also had a wider search in VASP, which led to a form lower than ours for about 4% of them, so some of the rest probably have one too. Where H, B, C, N, O, F, P, S, Cl or Ar stands for a host atom, it was also searched from farther off that site. That found a lower form or pair at about one site in five, as their records say. Other guests had that search only in a few roomy hosts. About 600 of the searched sites also had a wider search in VASP, which led to a still lower form or pair at about 4% of them, so some of the rest probably have one too.", "lab check": "This method passed its lab check on elemental metals. The main method differed from the measured residual resistivities of 67 solutes and vacancies, in 12 elemental metals, by 30% on average, where our limit for passing is 35%. The 6 vacancies were off by a factor of 1.6 on average (5 too high), and the 12 solutes in cobalt by a factor of 1.6 on average (11 too low). The worst was a magnetic solute, too low by a factor of 4.9 in r²SCAN, but within a quarter in three other functionals. The main method differed from 6 less certain values, among them Ru's only two, by a factor of 2.3 on average. We found no measurement for Rh, Ir or a compound.", "host": {"formula": "OsAl", "structure": "CsCl type", "space group": "Pm-3m (221)", "a, b and c in r²SCAN, Å": [2.998, 2.998, 2.998]}, "defects": [{"defect": "Cl between the sites", "the added resistivity in the dilute limit, in µΩ·cm per at.%, as a mean over directions": {"r²SCAN": 5.25, "PBEsol": 5.01, "RPBE": 5.24, "LAK": 5.62}, "the methods' range, as % of their mean": 12, "that resistivity from the small cell, in r²SCAN": {"relaxed": 5.12, "relaxed, with spin–orbit coupling": 6.29}, "the relaxed defect, in r²SCAN": {"nearest atoms' distances from it, Å (and those of their sites in the perfect crystal)": ["2 Al at 2.11 (1.50)", "4 Os at 2.27 (2.12)"], "largest move of a host atom, Å": 0.61, "swelling of the crystal at a fixed number of sites, Å³, from the stress": 21.3, "Bader charge, e": -1.08, "host atoms' median Bader charges, e": {"Al": 2.29, "Os": -2.28}}, "search": {"starts": 4, "of which ended in this form": 4}, "doubts": ["Some of these results are doubtful; see the notes after them."], "notes_on_the_results": {"doubts": ["Its r²SCAN energy of formation is about 0.3 eV lower than in the small cell, and so may not have converged.", "Spin–orbit coupling, which these values lack, raises the small cell's by 23%."]}}, {"defect": "Cl on the Al site", "the added resistivity in the dilute limit, in µΩ·cm per at.%, as a mean over directions": {"r²SCAN": 2.65, "PBEsol": 2.45, "RPBE": 2.6, "LAK": 2.93}, "the methods' range, as % of their mean": 18, "that resistivity from the small cell, in r²SCAN": {"relaxed": 2.74, "with the host's atoms left on their sites": 2.26, "relaxed, with spin–orbit coupling": 3.54}, "the relaxed defect, in r²SCAN": {"nearest atoms' distances from it, Å (and those of their sites in the perfect crystal)": ["4 Os at 2.33 (2.36)", "1 Al at 2.69 (2.54)", "4 Os at 2.91 (2.89)"], "largest move of a host atom, Å": 0.15, "distance from the site's middle, Å": 0.46, "swelling of the crystal at a fixed number of sites, Å³, from the stress": 3.5, "Bader charge, e": -0.5, "host atoms' median Bader charges, e": {"Al": 2.29, "Os": -2.29}}, "search": {"starts": 2, "of which ended in this form": 2}, "doubts": ["Some of these results are doubtful; see the notes after them."], "notes_on_the_results": {"doubts": ["Spin–orbit coupling, which these values lack, raises the small cell's by 29%.", "In r²SCAN it's only metastable, since the same atoms are 0.63 eV lower as a pair: Cl at a vacancy of Os, near Os on the Al site."]}}, {"defect": "Cl on the Os site", "the added resistivity in the dilute limit, in µΩ·cm per at.%, as a mean over directions": {"r²SCAN": 12.0, "PBEsol": 11.5, "RPBE": 11.8, "LAK": 12.5}, "the methods' range, as % of their mean": 8, "that resistivity from the small cell, in r²SCAN": {"relaxed": 13.1, "with the host's atoms left on their sites": 11.1, "relaxed, with spin–orbit coupling": 15.4}, "the relaxed defect, in r²SCAN": {"nearest atoms' distances from it, Å (and those of their sites in the perfect crystal)": ["1 Al at 2.35 (2.04)", "3 Al at 2.65 (2.47)", "3 Os at 2.70 (2.72)", "3 Al at 2.92 (2.83)"], "largest move of a host atom, Å": 0.3, "distance from the site's middle, Å": 0.55, "swelling of the crystal at a fixed number of sites, Å³, from the stress": 8.1, "Bader charge, e": -0.88, "host atoms' median Bader charges, e": {"Al": 2.29, "Os": -2.29}}, "search": {"starts": 3, "of which ended in this form": 2, "next lowest ends, in r²SCAN": [{"eV higher, in the large cell": -0.01, "nearest atoms": {"Al": 6, "Os": 2}, "shortest distance, Å": 2.42}]}, "doubts": ["Some of these results are doubtful; see the notes after them."], "notes_on_the_results": {"doubts": ["Spin–orbit coupling, which these values lack, raises the small cell's by 18%.", "Another form lies within 0.04 eV, and may be the real one."]}}], "lower pairs": [{"defect": "Cl at a vacancy of Os, near Os on the Al site", "the added resistivity in the dilute limit, in µΩ·cm per at.%, as a mean over directions": {"r²SCAN": 15.7, "PBEsol": 15.3, "RPBE": 15.7, "LAK": 16.3}, "the methods' range, as % of their mean": 6, "its energy less that of Cl on the Al site, which has the same atoms, eV": {"r²SCAN": -0.63, "PBEsol": -0.31, "RPBE": -0.55}, "that resistivity from the small cell, in r²SCAN": {"relaxed": 15.4, "relaxed, with spin–orbit coupling": 18.1}, "the relaxed defect, in r²SCAN": {"nearest atoms' distances from it, Å (and those of their sites in the perfect crystal)": ["1 Al at 2.27 (1.88)", "3 Os at 2.61 (2.65)", "3 Al at 2.64 (2.45)"], "largest move of a host atom, Å": 2.32, "distance from the site's middle, Å": 3.31, "its distance from the nearest site, which is Os's, Å": 0.71, "host atoms that moved over 1 Å": ["Os by 2.32 Å, to 0.28 Å from the nearest site, which is Al's"], "swelling of the crystal at a fixed number of sites, Å³, from the stress": 9.1, "Bader charge, e": -0.87, "host atoms' median Bader charges, e": {"Al": 2.29, "Os": -2.29}}, "search": {"starts": 3, "of which ended in this form": 1, "next lowest ends, in r²SCAN": [{"eV higher, in the large cell": 0.62, "nearest atoms": {"Os": 8, "Al": 1}, "shortest distance, Å": 2.33}]}, "doubts": ["Some of these results are doubtful; see the notes after them."], "notes_on_the_results": {"doubts": ["Spin–orbit coupling, which these values lack, raises the small cell's by 18%."]}}], "where it sits": {"about": "Each place's energy over the lowest one's, in eV, with any host atom that it replaces returned to the crystal. Vibrations are left out, and this doesn't say how much dissolves. Those of the lower pairs that have a displaced host atom are left out of all this, and can be the lowest near a bound. The energies depend on the host's chemical potentials, and are given at the two outer bounds, where one of its own point defects costs nothing. A compound that forms a second phase first can stop an eV or more short of either. A functional is left out if those defects lack it, or if in it they would form by themselves. A place that is lowest at both bounds is lowest at any composition, and otherwise these don't settle it.", "at the bound that is rich in Os": {"between the sites": {"r²SCAN": 2.2, "PBEsol": 2.4, "RPBE": 2.25}, "on the Al site": {"r²SCAN": 0.15, "PBEsol": 0.0, "RPBE": 0.05}, "on the Os site": {"r²SCAN": 0.0, "PBEsol": 0.33, "RPBE": 0.0}}, "at the bound that is rich in Al": {"between the sites": {"r²SCAN": 3.16, "PBEsol": 3.15, "RPBE": 3.23}, "on the Al site": {"r²SCAN": 2.07, "PBEsol": 1.82, "RPBE": 2.01}, "on the Os site": {"r²SCAN": 0.0, "PBEsol": 0.0, "RPBE": 0.0}}, "halfway between those": {"between the sites": {"r²SCAN": 2.68, "PBEsol": 2.61, "RPBE": 2.74}, "on the Al site": {"r²SCAN": 1.11, "PBEsol": 0.75, "RPBE": 1.03}, "on the Os site": {"r²SCAN": 0.0, "PBEsol": 0.0, "RPBE": 0.0}}}, "series": ["The resistivity of Cl between the sites in conductors for wiring", "The resistivity of foreign atoms between the sites of OsAl", "The resistivity of Cl in place of an atom in conductors for wiring", "The resistivity of foreign atoms on the Al site of OsAl", "The resistivity of foreign atoms on the Os site of OsAl", "The resistivity of Cl paired with a vacancy or a displaced atom in conductors for wiring"], "structures, in r²SCAN": {"crystal": {"primitive vectors, Å": [[2.998, 0.0, 0.0], [0.0, 2.998, 0.0], [0.0, 0.0, 2.998]], "atoms, Å": ["Al 0 0 0", "Os 1.499 1.499 1.499"], "supercell, in primitive vectors": [[3, 3, 3], [-3, 3, -3], [-3, -3, 3]]}, "Cl between the sites": {"place in the crystal, Å": [0.0, 0.0, 1.499], "nearest atoms, from there": ["Cl 0 0 0", "Al 0 0 -2.11", "Al 0 0 2.11", "Os -1.603 1.603 0", "Os 1.603 1.603 0", "Os 1.603 -1.603 0", "Os -1.603 -1.603 0", "Al 3.011 0 -1.569", "Al 0 -3.011 1.569", "Al 3.011 0 1.569", "Al -3.011 0 -1.569", "Al -3.011 0 1.569", "Al 0 3.011 -1.569", "Al 0 3.011 1.569", "Al 0 -3.011 -1.569", "Os 1.551 -1.551 3.068", "Os 1.551 -1.551 -3.068", "Os -1.551 -1.551 3.068", "Os -1.551 1.551 3.068", "Os 1.551 1.551 3.068", "Os 1.551 1.551 -3.068", "Os -1.551 -1.551 -3.068", "Os -1.551 1.551 -3.068"]}, "Cl on the Al site": {"place in the crystal, Å": [0.0, 0.0, 0.0], "nearest atoms, from there": ["Cl 0 0.46 0", "Os -1.487 1.464 1.487", "Os 1.487 1.464 1.487", "Os 1.487 1.464 -1.487", "Os -1.487 1.464 -1.487", "Os 1.503 -1.53 -1.503", "Os 1.503 -1.53 1.503", "Os -1.503 -1.53 -1.503", "Os -1.503 -1.53 1.503", "Al 0 -3.005 0", "Al 3.043 -0.042 0", "Al -3.043 -0.042 0", "Al 0 -0.042 3.043", "Al 0 -0.042 -3.043", "Al 0 3.148 0", "Al 0 3.006 -2.992", "Al 2.992 3.006 0", "Al 2.999 -0.012 2.999", "Al 2.999 -0.012 -2.999", "Al -2.999 -0.012 2.999", "Al -2.992 3.006 0", "Al 0 3.006 2.992", "Al -2.999 -0.012 -2.999", "Al 0 -3.011 3.012", "Al 0 -3.011 -3.012", "Al 3.012 -3.011 0", "Al -3.012 -3.011 0"]}, "Cl on the Os site": {"place in the crystal, Å": [1.499, 1.499, 1.499], "nearest atoms, from there": ["Cl 0.318 0.318 0.318", "Al -1.505 -1.505 -1.505", "Al 1.536 -1.555 -1.555", "Al -1.555 -1.555 1.536", "Al -1.555 1.536 -1.555", "Al 1.592 1.592 -1.621", "Al 1.592 -1.621 1.592", "Al -1.621 1.592 1.592", "Al 1.673 1.673 1.673", "Os 2.992 0.028 0.028", "Os 0.028 0.028 2.992", "Os 0.028 2.992 0.028", "Os -3.044 0.009 0.009", "Os 0.009 0.009 -3.044", "Os 0.009 -3.044 0.009", "Os -0.007 -2.986 -2.986", "Os -2.986 -2.986 -0.007", "Os -2.986 -0.007 -2.986", "Os -0.008 2.979 -3.002", "Os -0.008 -3.002 2.979", "Os 2.979 -3.002 -0.008", "Os 2.979 -0.008 -3.002", "Os -3.002 -0.008 2.979", "Os -3.002 2.979 -0.008", "Os 3.003 3.003 -0.011", "Os 3.003 -0.011 3.003", "Os -0.011 3.003 3.003"]}, "Cl at a vacancy of Os, near Os on the Al site": {"place of the site that lost its atom, Å": [0.0, 0.0, 0.0], "nearest atoms, from there": ["Os 0.161 -0.161 -0.161", "Os -1.403 1.403 1.403", "Os 1.478 1.503 -1.478", "Os 1.478 -1.478 1.503", "Os -1.503 -1.478 -1.478", "Os 1.494 1.52 1.52", "Os -1.52 -1.494 1.52", "Os -1.52 1.52 -1.494", "Al 3.024 0.047 0.047", "Al -0.047 0.047 -3.024", "Al -0.047 -3.024 0.047", "Al -3.034 -0.007 -0.007", "Al 0.007 -0.007 3.034", "Al 0.007 3.034 -0.007", "Cl 1.911 -1.911 -1.911", "Al -2.988 0.005 2.988", "Al -2.988 2.988 0.005", "Al -0.005 2.988 2.988", "Al -0.016 3.019 -3.004", "Al -0.016 -3.004 3.019", "Al 3.004 3.019 0.016", "Al 3.004 0.016 3.019", "Al -3.019 -3.004 0.016", "Al -3.019 0.016 -3.004", "Al -0.128 -3.099 -3.099", "Al 3.099 -3.099 0.128", "Al 3.099 0.128 -3.099", "Os 1.544 -4.467 -1.544", "Os 1.544 -1.544 -4.467", "Os 4.467 -1.544 -1.544", "Al 3.221 -3.221 -3.221"]}}, "run_times": ["r²SCAN relaxation of the perfect crystal in our DFT code (2 atoms): 7 s on 8 vCPUs (Intel Xeon).", "r²SCAN relaxations from several starts, without symmetry, in our DFT code, 5 runs (64 to 65 atoms): 320 to 1,703 s each on 16 vCPUs (AMD EPYC, AMD EPYC 9755, Intel Xeon, Intel Xeon 6975P-C).", "r²SCAN search for lower electronic states in our DFT code, 4 runs (64 to 65 atoms): 278 to 1,042 s each on 16 vCPUs (AMD EPYC, Intel Xeon, Intel Xeon 6975P-C).", "PBEsol stresses of the perfect crystal, for its volume, in our DFT code (2 atoms): 14 s on 8 vCPUs (Intel Xeon).", "PBEsol search for lower electronic states in our DFT code, 4 runs (64 to 65 atoms): 150 to 536 s each on 16 vCPUs (Intel Xeon).", "RPBE stresses of the perfect crystal, for its volume, in our DFT code (2 atoms): 13 s on 8 vCPUs (Intel Xeon).", "RPBE search for lower electronic states in our DFT code, 4 runs (64 to 65 atoms): 198 to 347 s each on 16 vCPUs (AMD EPYC, AMD EPYC 9755, Intel Xeon, Intel Xeon Platinum 8259CL).", "r²SCAN relaxation in our DFT code, 5 runs (216 to 217 atoms): 358 to 931 s each on 16 vCPUs (AMD EPYC, AMD EPYC 9755, Intel Xeon).", "r²SCAN residual resistivity in our DFT code, 10 runs (64 to 217 atoms): 40 to 816 s each on 16 vCPUs (AMD EPYC, AMD EPYC 9755, AMD EPYC 9R45, Intel Xeon, Intel Xeon Platinum 8375C).", "PBEsol residual resistivity in our DFT code, 4 runs (216 to 217 atoms): 253 to 796 s each on 16 vCPUs (AMD EPYC, AMD EPYC 9755, Intel Xeon, Intel Xeon 6975P-C).", "RPBE residual resistivity in our DFT code, 4 runs (216 to 217 atoms): 199 to 562 s each on 16 vCPUs (AMD EPYC, AMD EPYC 9755, Intel Xeon 6975P-C).", "LAK stresses of the perfect crystal, for its volume, in our DFT code (2 atoms): 16 s on 8 vCPUs (Intel Xeon).", "LAK residual resistivity in our DFT code, 4 runs (216 to 217 atoms): 284 to 1,050 s each on 16 vCPUs (AMD EPYC, Intel Xeon).", "r²SCAN+SOC residual resistivity in our DFT code, 4 runs (64 to 65 atoms): 344 to 942 s each on 16 vCPUs (AMD EPYC, AMD EPYC 9755, Intel Xeon, Intel Xeon 6975P-C).", "r²SCAN single point on the perfect supercell in our DFT code, 2 runs (64 to 216 atoms): 13 to 31 s each on 16 vCPUs (AMD EPYC).", "PBEsol single point on the perfect supercell in our DFT code (216 atoms): 45 s on 16 vCPUs (AMD EPYC 9755).", "RPBE single point on the perfect supercell in our DFT code (216 atoms): 47 s on 16 vCPUs (Intel Xeon 6975P-C).", "r²SCAN stresses of the perfect crystal, for its volume, in our DFT code (2 atoms): 13 s on 8 vCPUs (Intel Xeon)."]}